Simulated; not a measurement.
{"formula": "V4O7F5", "space_group": "P1", "property": "magnetic ordering temperature, exchange couplings and magnons", "method": {"name": "r²SCAN+U (U = 1 eV on V) fit to collinear orders' energies, with a classical Monte Carlo", "program": "The DFT code and UppASD 6.0.2", "known_error": "On oxides and fluorides with a U it was mostly too low, and came within a quarter of the measured ordering temperature for 7 of 9 in our first test but only 1 of 11 in a second, where it gave 0.1 to 2 times the measured one, and it was far too high for a ferromagnetic iodide."}, "notes": ["The couplings are from the energies of collinear orders, with the relaxed crystal held. 14 runs were made, in cells of up to 32 atoms. The k-meshes have 24 to 32 points.", "The Curie–Weiss temperature is much rougher than an ordering temperature, and can have the wrong sign where couplings compete.", "A coupling's neighbours are the number of such pairs that an atom of its first site has, on average.", "With the same couplings, quantum spins S would have mean-field and Curie–Weiss temperatures (S + 1)/S times as large as these classical ones.", "With a U the couplings and magnons may still be too strong. Classical spins order too low, which can hide that in the temperature.", "An element's sites are numbered as they come in the structure.", "The remaining notes are on the crystal's structure and ground state.", "r²SCAN+U can choose the wrong magnetic order, or give one to a crystal that really has none.", "A U can give moments to a compound with one d electron that really has none, as it does the metal SrVO₃, and VO₂, whose ions really pair."], "caution": "Some of these results are doubtful; see the notes after them.", "values": {"neel_temperature_K": 6.2, "mean_field_temperature_K": 32, "curie_weiss_temperature_K": -28, "model_keeps_the_order": true, "magnon_bandwidth_meV": 18, "fastest_magnon_speed_km_per_s": 13, "mean_spins_with_what_they_induce_μB": {"V4": 1.0}, "chief_couplings": [{"pair": "V4–V4", "distance_Å": 5.11, "neighbours": 2, "spins": "opposed", "J_meV": 0.11}, {"pair": "V4–V4", "distance_Å": 5.22, "neighbours": 2, "spins": "parallel", "J_meV": 0.28}, {"pair": "V4–V4", "distance_Å": 5.25, "neighbours": 2, "spins": "opposed", "J_meV": -4.01}]}, "structure": {"cell": {"a": 5.224, "b": 5.113, "c": 8.916, "alpha": 74.81, "beta": 72.62, "gamma": 60.97}, "sites": [["V", "1a", 0, 0, 0], ["V", "1a", 0.211, 0.2252, 0.2392], ["V", "1a", 0.4349, 0.4409, 0.5109], ["V", "1a", 0.7147, 0.678, 0.7599], ["O", "1a", 0.0694, 0.0297, 0.1846], ["O", "1a", 0.119, 0.4902, 0.6374], ["O", "1a", 0.1489, 0.5177, 0.1079], ["O", "1a", 0.3389, 0.9211, 0.8924], ["O", "1a", 0.4092, 0.3369, 0.3584], ["O", "1a", 0.5735, 0.5469, 0.6778], ["O", "1a", 0.8046, 0.3617, 0.9384], ["F", "1a", 0.3387, 0.8379, 0.4325], ["F", "1a", 0.6059, -0.0161, 0.1469], ["F", "1a", 0.6725, 0.0424, 0.6029], ["F", "1a", 0.8792, 0.3881, 0.3965], ["F", "1a", 0.8929, 0.8542, 0.8656]], "relaxed_in": "r²SCAN+U (U = 1 eV on V)", "starting_structure": "a calculated one from the Alexandria database"}, "ground_state": {"method": "r²SCAN+U", "program": "dft", "energy_above_hull_meV_per_atom": 5, "magnetic_order": "antiferromagnetic"}, "notes_on_the_results": {"notes": ["They are fitted to E = −Σ J e·e over pairs of unit vectors, so a positive J favours parallel spins. There are 6 couplings, out to 9.0 Å, which take in those of longer bonds. Of the couplings, 3 are too small to tell from none, and taken as none. The fit has no separate term for 2 bonds within that reach, the shortest at 8.91 Å, so their couplings are either missing or taken in by others. The fit misses the energies by 0.03 meV per spin, where those energies span 8.6 meV per spin.", "All of one atom's couplings add up to: V4 +8.36 meV. In such a sum each counts as positive where it favours this order. In the model, parallel spins lie 7.8 meV per spin above this order, with the structure held.", "In the model this order is stable against every small turn, so no spiral, canting or other order lies lower.", "In one direction its order has next to no stiffness, since its layers or chains are hardly coupled or since couplings cancel, and a lone layer or chain of such spins never quite orders. So the Monte Carlo's figure is only an estimate: the temperature at which the order spreads across the finite sample that was simulated, or across one of its layers. Whether and where the real crystal orders would depend on its anisotropy and on quantum fluctuations, which are left out.", "The magnons are from linear spin-wave theory without anisotropy. The long waves' speed in the slowest direction couldn't be settled."]}, "run_times": {"this_property": ["r²SCAN+U single point, 14 runs (32 atoms, spin-polarised): from 21 s (24 k-points) to 29 s (32 k-points) on 16 vCPUs (AMD EPYC), summing to 6.0 min.", "UppASD, classical Heisenberg Monte Carlo temperature scan with the model's ground state and spin waves (2 spins and 6 couplings per cell, supercells of some thousands of spins): 31 s on 16 vCPUs (AMD EPYC).", "Together these used 1.7 vCPU-hours."]}}